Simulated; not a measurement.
{"formula": "Tb2RuB6", "space_group": "Pbam", "property": "surface energy and work function", "of": {"face": "(0 4 1)", "termination": "B, with 2 B at 0.13 Å beneath it as cut"}, "method": {"name": "r²SCAN on a slab", "program": "our DFT code", "known_error": "In our r²SCAN tests, work functions were 0.2 eV too low on average and up to 0.7 (37 faces of 16 crystals), and five elements' mean surface energies within 21% of measurement; compounds' are untested."}, "notes": ["The surface stress is rough: in our test on one face of a metal, it went from 0.8 to 1.9 N/m with the mesh and the thickness.", "The cut breaks 30.4 Tb–B (2.61 to 2.81 Å), 11.7 Ru–B (2.35 to 2.41 Å), 10.5 Tb–Tb (3.11 to 3.68 Å), 7.0 B–B (1.79 to 1.80 Å) and 7.0 Tb–Ru (2.86 to 3.20 Å) bonds per nm², for the two new faces together.", "The slab is bare and stoichiometric. A learned potential (PET-OMat) chose its cut and starting positions, from which r²SCAN relaxed it. A reconstruction may have been missed, and no other thickness was tried.", "The remaining notes are on the crystal's structure and ground state.", "Tb is calculated as trivalent, with its 4f electrons held in the core, so their moment and levels are left out. Its PAW file is pslibrary's, regenerated with an added f projector that was set by agreement with VASP."], "structure": {"cell": {"a": 9.169, "b": 11.527, "c": 3.676}, "sites": [["Tb", "4g", 0.056, 0.1272, 0], ["Tb", "4g", 0.1766, 0.4138, 0], ["Ru", "4g", 0.1379, 0.6786, 0], ["B", "4h", 0.0152, 0.2871, 0.5], ["B", "4h", 0.054, 0.5677, 0.5], ["B", "4h", 0.1129, 0.9687, 0.5], ["B", "4h", 0.1327, 0.814, 0.5], ["B", "4h", 0.2099, 0.2328, 0.5], ["B", "4h", 0.2468, 0.5802, 0.5]], "relaxed_in": "r²SCAN", "starting_structure": "a calculated one from the Materials Project", "slab": {"atoms": 180, "thickness_A": 11.3, "surface_cell": {"a": 9.17, "b": 18.68, "gamma": 90.0}}}, "values": {"surface_energy_J_per_m2": 2.31, "work_function_eV": 3.72, "tensile_surface_stress_averaged_over_directions_N_per_m": 2.8, "outer_atoms_move_out_from_slab_middle_A": {"B": -0.24}}, "ground_state": {"method": "r²SCAN", "program": "our DFT code", "energy_above_hull_meV_per_atom": 0, "magnetic_order_without_4f_moments": "none"}, "run_times": {"this_property": ["The learned potential PET-OMat, first guess at the structure, which DFT may not use (36 atoms): 9 s on 4 vCPUs (Intel Xeon).", "The learned potential PET-OMat, screening and relaxations of candidate slabs, 4 runs: from 47 s (at most 112 atoms, 1 face) to 8.4 min (at most 200 atoms, 7 faces) on 16 vCPUs, summing to 15 min.", "Our DFT code, r²SCAN relaxation in a fixed cell, 3 runs (cell with vacuum): from 58 s (36 atoms, 40 k-points, 7 steps) to 5.4 min (180 atoms, 8 k-points, 9 steps) on 16 vCPUs, summing to 11 min.", "Our DFT code, r²SCAN single point, 6 runs: from 27 s (36 atoms, 90 k-points, cell with vacuum) to 2.0 min (180 atoms, 18 k-points, cell with vacuum) on 16 vCPUs, summing to 9.3 min.", "Together these used 9.5 vCPU-hours.", "These runs were for 3 cuts of its faces together."]}}